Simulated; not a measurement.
{"formula": "CeCo2GeN", "space_group": "Cmcm", "property": "magnetic ground state among collinear orders", "method": {"name": "r²SCAN", "program": "dft", "known_error": "On metals of V to Ni other than oxides and halides in our tests, it told rightly whether a magnet has a net moment or is an antiferromagnet in 82 of 96, made strong magnets' net moments 14% too large on average, and gave moments to 13 of 22 that have no magnetic order. Its competing phases and elements may have used any of our builds. Put on one zero, their energies agreed within 0.13 meV per atom in nine of ten, but about one magnetic run in fifty ended in another state."}, "notes": ["The moments are spins alone, and a site's is that within a sphere whose radius is about 0.4 of its atom's shortest bond.", "r²SCAN leaves the 4f electron of trivalent Ce at the Fermi level, which can make an insulator a metal. A partly filled 4f shell has several states in r²SCAN, and a calculation can end in one that is up to 0.1 eV per atom above the lowest.", "Plain r²SCAN's moments in the antiferromagnetic metals that we tested were about right where the measured ones are large, but 1 to 2 μB too high where those are about 2 μB or less. Plain r²SCAN also gives moments, small or large, to many metals that have no magnetic order.", "r²SCAN puts the magnetic metals Cr, Fe and Co too low in energy beside many of their compounds, so this crystal's energy above the hull may be too high."], "caution": "Some of these results are doubtful; see the notes after them.", "structure": {"cell": {"a": 3.641, "b": 11.027, "c": 6.881}, "sites": [["Ce", "4c", 0, 0.454, 0.25], ["Co", "8f", 0, 0.1631, 0.0525], ["Ge", "4c", 0, 0.7301, 0.25], ["N", "4a", 0, 0, 0]], "relaxed_in": "r²SCAN", "starting_structure": "a calculated one from the Alexandria database"}, "values": {"magnetic_order": "antiferromagnetic", "kind_of_order_is_decided_in_this_method": true, "net_moment_μB_per_formula_unit": 0.0, "site_moments_μB": {"Co": [1.13, -1.13], "N": [0.13, -0.13]}, "list_of_orders": [{"order": "the ground state's order (spins opposed in all of the Co–Co pairs at 2.69 Å, none at 2.76 Å, none of the bridged Co–Co pairs at 3.66 Å and none of the Co–Co pairs at 7.48 Å)", "energy_meV_per_magnetic_atom": -6.0}, {"order": "spins opposed in none of the Co–Co pairs at 2.69 Å, half at 2.76 Å, none of the bridged Co–Co pairs at 3.66 Å, all of the Co–Co pairs at 7.48 Å and half of the Ce–Co pairs at 3.05 Å (0.2 μB on Ce)", "energy_meV_per_magnetic_atom": -5.7}, {"order": "spins opposed in none of the Co–Co pairs at 2.69 Å, half at 2.76 Å, none of the bridged Co–Co pairs at 3.66 Å, none of the Co–Co pairs at 7.48 Å and half of the Ce–Co pairs at 3.05 Å (0.3 μB on Ce)", "energy_meV_per_magnetic_atom": -4.5}, {"order": "parallel spins (0.4 μB on Ce)", "energy_meV_per_magnetic_atom": 0}, {"order": "spins opposed in none of the Co–Co pairs at 2.69 Å, half at 2.76 Å, all of the bridged Co–Co pairs at 3.66 Å, none of the Co–Co pairs at 7.48 Å and half of the Ce–Co pairs at 3.05 Å (0.5 μB on Ce)", "energy_meV_per_magnetic_atom": 44}]}, "ground_state": {"method": "r²SCAN", "program": "dft", "energy_above_hull_meV_per_atom": 29}, "notes_on_the_results": {"notes": ["By their coarse meshes of k-points, the list's energies can be several meV off.", "Spins are opposed in all of the Co–Co pairs at 2.72 Å and in none at 2.74 Å. The pairs that N bridges at over 140° are Co–N–Co at 3.67 Å (180°), all parallel.", "This is the lowest state found from 26 collinear starts. The list's distances and energies, per Co, are from rougher runs with fewer k-points, on the structure relaxed from parallel spins. With the two compared states relaxed and with the full k-points, this state lies 7.2 meV per Co below parallel spins. The list leaves out further states, from +14.2 up.", "By our own fit to the orders' energies, the couplings compete. So a non-collinear order, which this search leaves out, may be lower."]}}